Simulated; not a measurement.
{"formula": "Ba2BiSbO6", "space_group": "C2/m", "property": "point defect", "of": {"defect": "Si on Sb's site"}, "method": {"name": "r²SCAN supercell at one k-point, searched from several starting structures in PBEsol, relaxed in VASP, given its energies by single points in our DFT code, corrected for its size, and set against HSE06's band edges", "program": "VASP 6.6.1 for the supercells' structures, with our DFT code for their energies, our DFT code for the band edges and the permittivity, and pydefect 0.10.1 for the correction", "known_error": "Twenty-four acceptors' levels were 0.26 eV from measured ones on average, and mostly too deep; formation energies were 0.5 eV off for Schottky and Frenkel pairs, nearly all in halides, and a like calculation of neutral oxygen vacancies was 0.8 eV off. All those tests but the oxygen vacancies' had VASP's energies for the supercells, and not our DFT code's. The cells weren't relaxed again in our DFT code, which would usually change the energies only slightly."}, "notes": ["Charges from +1 to −1 were calculated, in a supercell of 60 atoms whose images lie 10.5 Å apart. There, at one mean-value k-point, away from Γ, VASP relaxed nine defect structures with PBEsol, and then, with r²SCAN, the best at each charge that the defect held. A relaxation stops, often at its first step in the second functional, once it is predicted to gain under 4 meV more in the first or 8 meV in the second, and that gain is counted. One that runs out of steps may have up to 50 meV left. The size correction (after Kumagai and Oba) uses a static permittivity of 28 to 32 by axis.", "O₂ is taken as no richer than at 1000 K and 1 bar, and all else is at 0 K.", "This Si has no valence electron left to give once the defect's charge is −1, so at +1 the further holes are on the host's atoms. Only the nearest neighbours are listed, so longer bonds may be left out. In such a compound of Bi, HSE06's gap may be too wide as well as too narrow, and the levels' depths err with it. The edges' error also passes into the formation energies of charged states, and of those with a shallow or localised carrier.", "The remaining notes are on the crystal's structure and ground state.", "With spin–orbit coupling a gap in r²SCAN is usually too narrow, so it needn't be nearer the real one than the gap without."], "caution": "Some of these results are doubtful; see the notes after them.", "values": {"host_band_gap_eV": 2.81, "stable_charges": [1, -1], "transition_levels": [{"charges": "+1/-1", "above_valence_band_eV": 0.77, "below_conduction_band_eV": 2.04}], "formation_energy_with_fermi_level_at_valence_band_top_eV": {"+1": null, "-1": 3.69}, "formation_energy_with_fermi_level_in_mid_gap_eV": 2.29, "growth_for_these_energies": {"favours_the_defect": "most", "chemical_potentials_from_elements_at_0_K_eV": {"Si": -7.56, "Sb": -3.32}, "in_equilibrium_with": ["O₂ gas at 1000 K and 1 bar", "solid Bi₂O₃ from the Materials Project", "solid Ba₂SiO₄ from the Materials Project"]}}, "structure": {"cell": {"a": 10.465, "b": 6.041, "c": 6.094, "beta": 125.32}, "sites": [["Ba", "4i", 0.2489, 0, 0.7459], ["Bi", "2a", 0, 0, 0], ["Sb", "2d", 0, 0.5, 0.5], ["O", "4i", 0.2692, 0, 0.2141], ["O", "8j", 0.0294, 0.2666, 0.2999]], "relaxed_in": "r²SCAN", "starting_structure": "a measured one from the Crystallography Open Database"}, "ground_state": {"method": "r²SCAN", "program": "our DFT code", "energy_above_hull_meV_per_atom": 0, "magnetic_order": "none"}, "notes_on_the_results": {"notes": ["Aligned by the mean electrostatic potential, HSE06's valence-band top lies 0.41 eV below r²SCAN's, and its conduction-band bottom 0.14 eV above r²SCAN's, whose gap is 2.25 eV with the supercell's settings. These values leave out spin–orbit coupling, which narrows the ground state's gap by 0.26 eV. Unless it is said below, a deep level stays put while those edges move, so its depth changes by that edge's shift.", "The formation energies and levels are from single points in our DFT code with r²SCAN, at the same k-point, on the structures that VASP relaxed: the perfect cell's and the defect's at charges of +1 and −1, and also as the trapped hole distorts it. The elements' energies are our DFT code's too, as the chemical potentials are. The structures, the spins, the orbitals that decide which states count and the relaxation that follows a capture are VASP's. So are r²SCAN's own gap and band edges above.", "The level (+1/−1) takes more than one electron at once (negative U), and there the charge 0 lies 0.36 eV higher with its hole self-trapped (and its self-interaction taken out).", "At a charge of −1, it has 6 O at 1.86 Å, where Sb had 6 O at 2.00 Å. At a charge of +1, it has 5 O at 1.71 to 1.84 Å, where Sb had 6 O at 2.00 Å (of which 1 O is now 2.68 Å away), and lies 0.3 Å off the site.", "The following capture's numbers are only for information, and aren't settled, since one of its two states is never stable. At a charge of 0 the defect can capture an electron from the conduction-band bottom, which frees 2.39 eV. The atoms then move, by 3.6 amu^½ Å in mass-weighted distance, and give 1.09 eV to phonons, so the emission peaks at 1.31 eV. Of that relaxation, 0.33 eV is the correction for the cell's size, mostly for the ions' polarisation beyond it. The motion and its forces are only those within the cell. By the forces that set off that motion, the phonons' mean energy is 58 meV, and so the Huang–Rhys factor is 19. That makes the band 0.59 eV wide at half its height in the cold, and 0.66 eV at 300 K. The two states' parabolas cross 0.39 eV up, which is the classical barrier to capture without light. Any error in HSE06's gap passes into these energies. This capture is at the level (0/−1), 0.42 eV above the valence-band top and 2.39 eV below the conduction-band bottom. That isn't among the levels above, since the state at a charge of 0 misses being stable by 0.36 eV where it comes nearest. In that state the hole traps itself. It is shared by two O, which close from 2.63 to 2.28 Å and hold 42% and 38% of its orbital.", "With the Fermi level at the valence-band top, the formation energy is 3.28 eV at a charge of 0. By these runs that charge is never stable.", "With two or more holes, this defect may have a lower structure than the search found, since two O atoms can then bond, and not every pair was tried. So the values that this is likeliest to change aren't given, and the others are for the structures that were found.", "The remaining notes are on the crystal's structure and ground state.", "Without spin–orbit coupling, a wide gap in r²SCAN of an oxide of Bi is typically within about 10% of the measured edge of absorption."]}, "run_times": {"this_property": ["Our DFT code, r²SCAN single point, 5 runs: from 8 s (10 atoms, 4×4×4 k-mesh) to 28 s (60 atoms, 1 k-point, charged cell) on 4 vCPUs, summing to 1.8 min.", "Our DFT code, HSE06 single point with band energies (10 atoms, 4×4×4 k-mesh, bands at 3 k-points): 40 s on 16 vCPUs (AMD EPYC).", "Our DFT code, r²SCAN single point with band energies, 2 runs (10 atoms, 5×5×5 k-mesh): 10 s (bands at 4 k-points) and 14 s (bands at 16 k-points) on 4 vCPUs.", "Our DFT code, r²SCAN DFPT Γ-point phonons, permittivity and Born charges with their ground state (10 atoms, 4×4×4 k-mesh, further k-points of its own for the field's response): 22 s on 16 vCPUs (AMD EPYC).", "pydefect, finite-size charge corrections, 13 runs: 2 to 3 s each on 4 vCPUs, summing to 29 s.", "Its runs, timed or not, include those on the perfect crystal, and any on an element, but not those behind its hull of competing phases."]}}